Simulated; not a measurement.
{"reaction": "P(OH)2 → P(OH) + OH", "what": "Loss of OH from dihydroxophosphorus as a radical, in the gas", "ligands": {"OH": "hydroxo"}, "about": "Each species is calculated as one uncharged molecule in vacuum, in its lowest form found, whatever its form in a real solid, liquid or vapour. Molecules are chosen to fill series, and some have never been made.", "series": ["Loss of OH from M(OH)2 as a radical, in the gas", "Loss of X from PX2 as a radical, in the gas", "Loss of OH from P(OH)ₙ as a radical, in the gas"], "method": {"program": "The DFT code, in Gaussian basis sets, with all electrons and scalar relativity (X2C).", "structures": "Shapes, conformers and spins were searched with the learned potential OrbMol-v2. The lowest few of each spin were then relaxed in PBE0-D3(BJ), which also gave the harmonic vibrations. That used x2c-TZVPPall on C and H, and the energies' basis on other atoms.", "energies": "Single points on those structures, each with a search for lower electronic states, in x2c-TZVPPall (quadruple zeta from K on) with added diffuse functions, and with no counterpoise correction. Open shells are unrestricted, and so is a singlet where that lowers it. Each species has the spin that is lowest in ωB97M-V, which is the main method. ωB97M(2) is a double hybrid.", "CCSD(T)": "On restricted Hartree–Fock orbitals, in x2c-TZVPPall, plus MP2's change on going to x2c-QZVPPall with added diffuse functions. Hf to Hg instead have cc-pwCVTZ-PP and cc-pwCVQZ-PP, with core potentials. The valence is correlated, with any shells just under it, and the rest is frozen. It isn't extrapolated to a complete basis.", "thermal_terms": "An ideal gas at 1 bar, of rigid rotors with PBE0-D3(BJ)'s unscaled harmonic vibrations. The entropy of modes under about 100 cm⁻¹ is damped by Grimme's formula. Only one conformer counts, so entropies and free energies of floppy molecules are rough. All the methods share these terms, and the spin–orbit shift.", "charges_and_bond_orders": "Intrinsic charges and spin populations come from the DFT code's own form of intrinsic atomic orbitals, and bond orders are Wiberg–Mayer indices in similar orbitals.", "spin_orbit_coupling": "Only degenerate radicals' first-order lowering is counted, from their PBE0 orbitals, or for a free atom from the DFT code's built-in PBE atom."}, "check_against_measurements": "This reaction counts as unchecked, as the check had too few cases like it. On 36 measured main-group bond enthalpies (nearly all to H, halogens or alkyls, and none of them to Ga or In), ωB97M-V is off by a mean of 10 kJ/mol (3.1%), and passes the marks that were set beforehand.", "check_of_the_search": "Of 139 random reactions that were searched again, with 2.5 times the effort and other random starts, 0 of 263 species and 2 of 32 saddles came out over 4 kJ/mol lower. The largest fall in a barrier was 41 kJ/mol (13%). The reaction enthalpies moved by a mean of 0.1 kJ/mol (0.04%). That leaves out 1 whose repeat hadn't ended.", "products_less_reactants": {"enthalpy_at_298_K_kJ_per_mol": {"ωB97M-V": 404.5, "PBE0-D3(BJ)": 390.6, "r²SCAN-D4": 388.9, "ωB97M(2)": 398.9, "CCSD(T)": 391.5}, "agreement": "The 5 values agree on its sign. They span 16 kJ/mol, or 4% of ωB97M-V's.", "its_parts_kJ_per_mol": {"ωB97M-V electronic energy": 416.5, "spin–orbit shift": -0.8, "PBE0-D3(BJ) zero-point energy": -16.3, "heating to 298 K": 5.1}, "PBE0-D3(BJ)_entropy_at_298_K_J_per_mol_K": 134, "ωB97M-V_Gibbs_energy_at_1_bar_kJ_per_mol": {"298 K": 365, "500 K": 337, "700 K": 311}, "D3(BJ)_dispersion's_part_of_PBE0's_value_kJ_per_mol": 2.9}, "the_broken_bond_in_PBE0-D3(BJ)": {"ligand": "OH", "distances_Å": {"P–O": 1.652}, "bond_order": 0.92, "relaxed_force_constant_N_per_m": 416, "ligand's_intrinsic_charge_e": -0.39, "ligand's_Bader_charge_e": -0.75, "electronic_energy_to_part_the_unrelaxed_fragments_kJ_per_mol": 402, "their_relaxation_afterwards_kJ_per_mol": {"the rest": 0, "the ligand": 0}}, "ceilings_on_the_rate": {"method": "A rough ceiling, as no path was searched: the equilibrium constant, times the rate at which the two products would rejoin if every collision of hard spheres 5 Å across did so, and at most kT/h. A barrier to rejoining, a change of spin or the need to line up makes the real rate lower, perhaps by powers of ten. It's the forward rate alone, in the high-pressure limit, so a small molecule at a reactor's pressure can be far slower, and a surface far faster. The rates aren't checked against measurements, and an error of 10 kJ/mol changes one 8-fold at 300 °C. The methods share their entropies, whose error can be tenfold too, and isn't in the spread.", "200 °C": {"log10_of_the_rate_per_s": {"ωB97M-V": -27.6, "PBE0-D3(BJ)": -26.1, "r²SCAN-D4": -25.9, "ωB97M(2)": -27.0, "CCSD(T)": -26.2}, "spread_across_methods_in_powers_of_ten": 1.7, "in_ωB97M-V": {"set_by": "the products' parting", "ΔH_kJ_per_mol": 405, "log10_of_the_prefactor_of_exp(−ΔH/RT)_per_s": 17.0}}, "300 °C": {"log10_of_the_rate_per_s": {"ωB97M-V": -19.9, "PBE0-D3(BJ)": -18.6, "r²SCAN-D4": -18.5, "ωB97M(2)": -19.4, "CCSD(T)": -18.7}, "spread_across_methods_in_powers_of_ten": 1.4, "in_ωB97M-V": {"set_by": "the products' parting", "ΔH_kJ_per_mol": 404, "log10_of_the_prefactor_of_exp(−ΔH/RT)_per_s": 17.0}}, "400 °C": {"log10_of_the_rate_per_s": {"ωB97M-V": -14.4, "PBE0-D3(BJ)": -13.3, "r²SCAN-D4": -13.2, "ωB97M(2)": -14.0, "CCSD(T)": -13.4}, "spread_across_methods_in_powers_of_ten": 1.2, "in_ωB97M-V": {"set_by": "the products' parting", "ΔH_kJ_per_mol": 403, "log10_of_the_prefactor_of_exp(−ΔH/RT)_per_s": 16.9}}}, "species": [{"species": "P(OH)2", "name": "dihydroxophosphorus", "formula": "H2O2P", "spin": "doublet", "⟨S²⟩_in_ωB97M-V": 0.753, "starts_relaxed": {"by the learned potential": 32, "by DFT, until clearly higher": 5}, "in_PBE0-D3(BJ)": {"bonds_to_the_centre": [{"ligand": "OH", "count": 1, "distances_Å": {"P–O": 1.652}, "bond_order": 0.92, "relaxed_force_constant_N_per_m": 416, "ligand's_intrinsic_charge_e": -0.39}, {"ligand": "OH", "count": 1, "distances_Å": {"P–O": 1.624}, "bond_order": 0.96, "relaxed_force_constant_N_per_m": 459, "ligand's_intrinsic_charge_e": -0.39}], "angles_degrees": {"O–P–O": [98]}, "centre's_charge_e": {"intrinsic": 0.78, "Bader": 1.5}, "centre's_intrinsic_spin_population": 0.83, "dipole_moment_D": 2.03, "highest_filled_level_eV": -5.22, "orbital_gap_eV": 3.67, "zero_point_energy_kJ_per_mol": 72.5, "entropy_at_298_K_J_per_mol_K": 293, "strongest_harmonic_infrared_bands_[cm⁻¹,km/mol]": [[216, 160], [813, 135], [851, 200], [1014, 102], [3880, 113]], "atoms_Å": "P 0.000 0.000 0.000; O -0.903 0.791 -1.134; H -0.381 1.021 -1.907; O -0.992 0.229 1.265; H -1.435 1.083 1.257"}}, {"species": "P(OH)", "name": "hydroxophosphorus", "formula": "HOP", "spin": "triplet", "⟨S²⟩_in_ωB97M-V": 2.003, "spins_tried": ["singlet", "triplet"], "starts_relaxed": {"by the learned potential": 18, "by DFT, until clearly higher": 6}, "in_PBE0-D3(BJ)": {"bonds_to_the_centre": [{"ligand": "OH", "count": 1, "distances_Å": {"P–O": 1.636}, "bond_order": 1.07, "relaxed_force_constant_N_per_m": 454, "ligand's_intrinsic_charge_e": -0.35}], "centre's_charge_e": {"intrinsic": 0.34, "Bader": 0.73}, "centre's_intrinsic_spin_population": 1.83, "dipole_moment_D": 1.56, "highest_filled_level_eV": -6.05, "orbital_gap_eV": 3.75, "zero_point_energy_kJ_per_mol": 33.6, "entropy_at_298_K_J_per_mol_K": 243, "strongest_harmonic_infrared_bands_[cm⁻¹,km/mol]": [[838, 221], [928, 8], [3859, 128]], "atoms_Å": "P 0.000 0.000 0.000; O -0.479 0.738 -1.379; H -0.358 1.691 -1.391"}}, {"species": "OH", "name": "hydroxyl radical", "formula": "HO", "smiles": "[OH]", "spin": "doublet", "⟨S²⟩_in_ωB97M-V": 0.753}], "run_times": ["search over shapes, conformers and spins, with the learned potential OrbMol-v2, 3 runs (2 to 5 atoms): 14 to 19 s each on 4 vCPUs (AMD EPYC, Intel Xeon).", "PBE0-D3(BJ) relaxations and vibrations, in the DFT code, 3 runs (2 to 5 atoms): 5 to 55 s each on 4 vCPUs (AMD EPYC).", "single points in four functionals, with PBE0's charges and bond orders, in the DFT code, 3 runs (2 to 5 atoms): 8 to 24 s each on 4 vCPUs (AMD EPYC).", "CCSD(T) in a triple-zeta basis, and MP2 in a quadruple-zeta one, in the DFT code, 3 runs (2 to 5 atoms): 3 to 19 s each on 4 vCPUs (AMD EPYC).", "PBE0-D3(BJ) single points of the two unrelaxed fragments, in the DFT code (3 atoms): 7 s on 4 vCPUs (AMD EPYC)."]}